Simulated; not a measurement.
{"formula": "Rb2HfCl6", "space_group": "Fm-3m", "property": "refractive index and optical absorption", "method": {"name": "r²SCAN+rVV10 by independent particles, moved to HSE06's gap, without excitons, local fields, phonons or spin–orbit coupling", "program": "dft", "known_error": "In our tests on 54 crystals with direct gaps over 1.2 eV, it missed the refractive index measured below the gap by 3% on average, while Abbe numbers were about a quarter too high, and absorption near the edge was often only half the measured."}, "notes": ["The onsets rest on HSE06's gap, which is too narrow in such halides, and leave out excitons, which lower a real edge and so take back part of that error. In our tests on five, that gap lay from 1.5 eV under the measured edge of absorption to 0.3 above it.", "The remaining notes are on the crystal's structure and ground state.", "The gap of a halide in r²SCAN+rVV10 is typically 25 to 35% too narrow, by our tests.", "With spin–orbit coupling a gap in r²SCAN+rVV10 is usually too narrow, so it needn't be nearer the real one than the gap without."], "caution": "Some of these results are doubtful; see the notes after them.", "values": {"refractive_index_at_long_wavelengths": 1.76, "electronic_permittivity": 3.09, "refractive_index_at_589_nm": 1.79, "abbe_number": 35, "onset_of_direct_absorption_at_1_per_μm_eV": 5.56, "onset_above_band_gap_eV": 0.15, "onset_of_direct_absorption_at_10_per_μm_eV": 5.7, "direct_absorption_at_589_nm_per_μm": 0, "efficiency_of_an_ideal_solar_cell_0.5_μm_thick_by_direct_absorption_percent": 0.0}, "structure": {"cell": {"a": 10.025}, "sites": [["Rb", "8c", 0.25, 0.25, 0.25], ["Hf", "4a", 0, 0, 0], ["Cl", "24e", 0.2442, 0, 0]], "relaxed_in": "r²SCAN+rVV10", "starting_structure": "a calculated one from the Alexandria database"}, "ground_state": {"method": "r²SCAN+rVV10", "program": "dft", "energy_above_hull_meV_per_atom": 0, "magnetic_order": "none"}, "notes_on_the_results": {"notes": ["Every transition is moved up by 0.92 eV, which makes the least direct gap 5.41 eV, as in HSE06. That is also its band gap.", "The transition across r²SCAN+rVV10's least direct gap, at Γ, is forbidden or nearly so: its Kane energy 2|p|²/m is under 0.01 eV. The first transition at that point whose mean Kane energy is 1 eV or more lies 0.24 eV higher.", "Up to 12 eV, the mean ε₂, smoothed by 0.1 eV, has peaks of 4.6 at 6.0 eV, 4.9 at 10.3 eV and 3.8 at 11.5 eV.", "Spin–orbit coupling, which is left out, narrows the least direct gap by 0.10 eV, and may move the onsets by as much."]}, "run_times": {"this_property": ["HSE06 single point with band energies (9 atoms, 3×3×3 k-mesh, bands at 3 k-points): 12 s on 16 vCPUs (AMD EPYC).", "r²SCAN+rVV10 single point with independent-particle optics (9 atoms, 4×4×4 k-mesh, 94 bands, k·p interpolation between the k-points): 30 s on 4 vCPUs (AMD EPYC).", "r²SCAN+rVV10 single point with independent-particle optics (9 atoms, 4×4×4 k-mesh, 1 k-point for the optics, 28 empty bands): 17 s on 4 vCPUs (AMD EPYC).", "Together these used 6.3 vCPU-minutes."]}}